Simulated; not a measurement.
{"formula": "CaMgMo2O8", "space_group": "I-4m2", "property": "elastic stiffness", "method": {"name": "r²SCAN, from the stresses under small strains with the atoms relaxed, at 0 K", "program": "dft", "known_error": "In our tests of r²SCAN on semiconductors and insulators without moments, the bulk modulus was typically 6% from the measured one (167 crystals), and the shear modulus 4%, mostly too high (57)."}, "notes": ["The remaining notes are on the crystal's structure and ground state.", "In a wide-gap oxide of Ti, V, Nb, Ta, Mo or W, the gap in r²SCAN is typically 0 to 15% below the measured edge of absorption, by our tests."], "caution": "Some of these results are doubtful; see the notes after them.", "values": {"bulk_modulus_GPa": null, "shear_modulus_GPa": null, "young_modulus_GPa": null, "poisson_ratio": null, "elastically_stable": null, "elastic_constants_GPa": null, "density_g_per_cm3": 3.88}, "structure": {"cell": {"a": 7.093, "c": 6.541}, "sites": [["Ca", "2a", 0, 0, 0], ["Mg", "2c", 0, 0.5, 0.25], ["Mo", "2b", 0, 0, 0.5], ["Mo", "2d", 0, 0.5, 0.75], ["O", "8i", 0.2006, 0, 0.6622], ["O", "8i", 0.308, 0, 0.0804]], "relaxed_in": "r²SCAN", "starting_structure": "a calculated one from the Alexandria database"}, "ground_state": {"method": "r²SCAN", "program": "dft", "energy_above_hull_meV_per_atom": 102, "magnetic_order": "none"}, "notes_on_the_results": {"notes": ["A strain of about 1% moves atoms by up to 0.55 Å, and that cell ends about 8 meV per atom below the relaxed crystal. So the crystal is unstable, or only a small barrier keeps it from a lower structure, and there are no reliable elastic constants. Atoms of the site O2, counting that element's sites in the structure's order, move furthest, one of them roughly along [011], under the strain ε₁ = −1%, ε₄ = +1.5% (x along a and y in the plane of a and b).", "A linear fit to the stresses all the same gives, in GPa, C₁₁ = 125, C₁₂ = 33.5, C₁₃ = 57.0, C₃₃ = 146, C₄₄ = −52.6, C₆₆ = 18.2 (atoms relaxed under strains of about 1%, x along a and y in the plane of a and b). By those the crystal would be mechanically unstable, but such a fit can't show that it is. These numbers may be far off, and don't count as results.", "That fit includes the lower structure's stress, so its numbers aren't this crystal's."]}, "run_times": {"this_property": ["r²SCAN relaxation in a fixed cell for the elastic constants, 4 runs (12 atoms, 5×5×5 k-mesh): from 6 s (4 steps) to 25 s (8 steps) on 16 vCPUs (AMD EPYC), summing to 57 s."]}}